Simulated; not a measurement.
{"subject": "Diffusion of one W adatom on two layers of pseudomorphic Cu on Mo(110)", "series": ["Adatoms on two layers of pseudomorphic Cu on Mo(110), in which the adatom changes", "W adatoms on Mo(110), with a pseudomorphic cap beneath them, in which the cap changes"], "substrate": "The cell has Cu₃₂Mo₄₈ and one adatom, in 10.89 × 10.89 Å at 109°, and is 24.4 Å high. It was cut from the bcc crystal (a = 3.143 Å in r²SCAN+rVV10), with close-packed rows along x, and its lowest 32 atoms are held. The added element's arrangement is a chosen model, begun on the sites that continue the metal's own stacking, and wasn't compared with others, such as mixed, clustered or misfitted ones. The clean slab was relaxed in each semilocal method, also from one random shake, after which it distorted by up to 0.65 Å in r²SCAN+rVV10 (which lowers the cell by 0.25 eV). Each method keeps its own lowest structure, and the others' began from r²SCAN+rVV10's. No other reconstruction was tried, whatever the real face does.", "method": {"r²SCAN+rVV10": "Plane-wave PAW in the DFT code, with a cutoff of 450 eV (the middle of a smooth one), 3 × 3 k-points centred on Γ, Gaussian smearing of 0.15 eV extrapolated to zero, and a dipole correction. Spin is collinear, with a free moment. Each site and saddle is converged to 0.03 eV/Å on DFT's own forces, and each saddle's DFT curvature along its path is negative or nearly zero, unless a doubt says otherwise. Forces had an SCF tolerance of 1e-6 eV an atom, which is looser than the default. Each energy had the default, and the program's search for lower electronic states.", "PBEsol": "Converged in the same way at its own lattice constant (-0.4%), with a cutoff of 420 eV. Its points began at r²SCAN+rVV10's, and it had no search of its own for other sites or paths.", "RPBE": "Converged in the same way at its own lattice constant (+1.0%), with a cutoff of 420 eV. Its points began at r²SCAN+rVV10's, and it had no search of its own for other sites or paths.", "search": "The learned potential PET-MAD-S v1.6.0, corrected to this case's 10 r²SCAN+rVV10 points, proposed the structures. From 11 unlike places it found 0 sites and traced 0 paths between sites. Exchange with the surface's atoms isn't covered. Every energy here is DFT's, but which sites a saddle joins, and the stability of each point in other directions, rest on that corrected potential.", "left_out": "The energies have no zero-point or thermal part, and no spin–orbit coupling. The cell is neutral, and the surface has no defects but those named."}, "known_errors": ["No measurement on a strained, capped, alloyed or partly covered metal was compared. Against 87 measured barriers on flat faces, mostly of metals, r²SCAN+rVV10's median error is 26% (0.08 eV), more often too high than too low, which misses our mark of 20%. Between cases that share an adatom or a substrate and differ by over 0.1 eV, it has the right order in 169 of 186 pairs, with a mean error of 47% of the mean difference. The measurements have errors too, and those of different laboratories sometimes differ severalfold. On the 67 that all three have, the median errors are 25% in r²SCAN+rVV10, 26% in PBEsol and 19% in RPBE.", "Against 26 measured adsorption energies of metal atoms, nearly all on metals, r²SCAN+rVV10's median error is 26% (0.53 eV; always guessing the measured median gives 15%), and it binds too strongly in 21. That misses our mark of 10%.", "A harder search from other starts, begun on another potential, was made for 24 random cases of this sort. It changed none of 31 barriers by over 0.03 eV, and 2 more had a value in only one of the searches. Rearranged structures are only met by chance, and it met one over 0.1 eV below the usual search's lowest in 1 of those cases. In one its lowest site was 1.6 eV (20%) higher.", "In 15 random cases on flat metals, two more layers with a finer k-mesh and more vacuum changed barriers by a mean of 0.01 eV (2% of their mean size) and at most 0.03 eV, and adsorption energies by a mean of 0.04 eV (1% or less of their mean size) and at most 0.14 eV. In 1 case the larger cell gave no barrier. In one more the two cells' lowest sites were unlike structures, 2.8 eV apart.", "In 11 random cases on flat metals, a wider cell changed barriers by a mean of 0.01 eV (3% of their mean size) and at most 0.07 eV, and adsorption energies by a mean of 0.04 eV (1% of their mean size) and at most 0.11 eV. In one more the two cells' lowest sites were unlike structures, 1.1 eV apart."], "meanings": "An adsorption energy is from the clean slab and the free atom, and is negative where the atom binds. A barrier for hopping is the highest saddle on the lowest route that was found from the adatom's lowest site to a copy of it, less that site's energy. A structure counts as rearranged, and not as a site, if an atom of the slab has left its place, or if the adatom lies over 2 Å below where it would touch the slab from above (by covalent radii).", "energies_eV": {"adsorption energy in the rearranged structure": {"RPBE": -6.689}}, "not_found": ["r²SCAN+rVV10 has no barrier for hopping in the easiest direction, as the starts that were followed sank or reacted on the learned potential. That is no proof that DFT has no site on the surface.", "The adsorption energy in the rearranged structure isn't given in r²SCAN+rVV10 and PBEsol, as the adatom seems to set off a change of the whole top layer, which the clean slab lacks."], "sites_and_saddles_in_r²SCAN+rVV10": {"rearranged structure": {"place": "beneath the surface", "nearest_neighbours_A": "1 Mo at 2.61, 1 Mo at 2.62, 2 Cu at 2.70, 1 Mo at 2.73, 1 Cu at 2.73, 2 Cu at 2.81", "height_over_the_clean_slab's_outermost_atom_A": -1.72, "most_displaced_atom_of_the_slab": "Cu, by 2.70 Å, with its neighbours 1 Cu at 2.36, 1 Cu at 2.45, 1 Mo at 2.52, 1 Cu at 2.52, 1 Cu at 2.58, 1 Cu at 2.63, 1 Mo at 2.64, 1 Cu at 2.75, 1 Cu at 2.85, 1 W at 2.93, 1 Mo at 2.95 Å", "adatom's_Bader_charge_e": 0.31, "adatom's_Hirshfeld_moment_muB": 0.0, "change_in_the_work_function_eV": 0.11, "atoms_around_the_adatom_A": "W 0.00 0.00 0.00; Mo -0.60 -1.47 -2.08; Mo 1.18 1.06 -2.08; Cu 0.51 -1.80 1.95; Cu 1.86 0.11 1.95; Mo -1.52 1.07 -1.99; Cu -1.82 1.28 1.58; Cu 0.58 2.12 1.76; Cu -1.80 -1.25 1.76; Cu 1.27 -2.64 -0.12; Cu 2.91 -0.32 -0.12; Cu -2.93 -0.14 -0.02; Cu -0.84 2.81 -0.02; Cu -1.30 -2.83 0.00; Cu 2.23 2.17 0.00; Mo 2.10 -1.49 -2.20; Cu -3.41 2.41 -0.14"}}, "clean_surface": {"work_function_eV": {"r²SCAN+rVV10": 4.33, "PBEsol": 4.4, "RPBE": 4.11}, "top_layer's_d_band_centre_from_the_Fermi_level_eV": {"r²SCAN+rVV10": {"Cu": -2.27}}}, "free_atom": {"moment_muB": {"r²SCAN+rVV10": 6.0, "PBEsol": 6.0, "RPBE": 6.0}, "note": "Each is that method's lowest state, while the real atom has 4 unpaired electrons (by ASE's table)."}, "run_times": ["r²SCAN+rVV10 relaxation of a bulk metal in the DFT code (1 atoms): 9 s on 8 vCPUs (AMD EPYC).", "r²SCAN+rVV10 relaxation of a clean slab (80 atoms): 621 s on 16 vCPUs (AMD EPYC).", "search for sites and paths on the learned potential PET-MAD-S v1.6.0 (81 atoms): 206 s on 8 vCPUs (Intel Xeon).", "r²SCAN+rVV10 single points that steer the search in the DFT code, 4 runs (81 atoms): 244 to 521 s each on 16 vCPUs (AMD EPYC, AMD EPYC 9755, Intel Xeon 6975P-C).", "search for sites and paths on the learned potential PET-MAD-S v1.6.0, corrected to the DFT points so far, 2 runs (81 atoms): 264 to 299 s each on 8 vCPUs (AMD EPYC).", "r²SCAN+rVV10 points that settle a minimum, and its search for lower states, in the DFT code (81 atoms): 1,049 s on 16 vCPUs (AMD EPYC).", "r²SCAN+rVV10 single point of a clean slab, with the search for lower states, in the DFT code (80 atoms): 776 s on 16 vCPUs (AMD EPYC).", "r²SCAN+rVV10 states of a free atom in the DFT code (1 atoms): 31 s on 8 vCPUs (AMD EPYC).", "PBEsol relaxation of a bulk metal in the DFT code (1 atoms): 7 s on 8 vCPUs (AMD EPYC).", "PBEsol relaxation of a clean slab, 2 runs (80 atoms): 61 to 275 s each on 16 vCPUs (AMD EPYC).", "PBEsol single point of a clean slab, with the search for lower states, in the DFT code (80 atoms): 536 s on 16 vCPUs (AMD EPYC).", "PBEsol states of a free atom in the DFT code (1 atoms): 13 s on 8 vCPUs (AMD EPYC).", "PBEsol points that settle a minimum, and its search for lower states, in the DFT code (81 atoms): 769 s on 16 vCPUs (AMD EPYC).", "RPBE relaxation of a bulk metal in the DFT code (1 atoms): 7 s on 8 vCPUs (AMD EPYC).", "RPBE relaxation of a clean slab, 2 runs (80 atoms): 58 to 340 s each on 16 vCPUs (AMD EPYC).", "RPBE single point of a clean slab, with the search for lower states, in the DFT code (80 atoms): 577 s on 16 vCPUs (AMD EPYC).", "RPBE states of a free atom in the DFT code (1 atoms): 13 s on 8 vCPUs (AMD EPYC).", "RPBE points that settle a minimum, and its search for lower states, in the DFT code (81 atoms): 1,148 s on 16 vCPUs (AMD EPYC)."]}